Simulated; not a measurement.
{"formula": "Sc7Zr3", "space_group": "C2/m", "property": "Bader charges", "method": {"name": "r²SCAN, with Bader's analysis of the density", "program": "our DFT code", "known_error": "In our tests on over 100 crystals, our DFT code's and VASP's mean charges of an element differed by 0.01 e in the median, and by about 0.3 e at most, in perchlorates, where our DFT code's match a calculation with all the electrons."}, "notes": ["Sites are numbered by element in the order of the structure's list, and are given only where an element's atoms differ by 0.05 e or more.", "A Bader charge is not an oxidation state: in a salt it's usually smaller, and in an alloy it also counts how the atoms share the space.", "Our own script averages the atoms' charges, and gives any maximum of the density on a bond between two like atoms of a non-metal or metalloid to those atoms.", "Electrons between the atoms, as in an electride, count as an atom's unless the density has a maximum there."], "caution": "The crystal's structure or ground state is in some doubt; see the notes after the results.", "values": {"mean_charges_e": {"Sc": 0.85, "Zr": -1.99}, "charges_of_unlike_sites_e": {"Sc1": 0.79, "Sc2": 0.89, "Sc3": 0.9, "Sc4": 0.8, "Zr1": -2.61, "Zr2": -1.68}, "mean_basin_volumes_Å3": {"Sc": 17.0, "Zr": 40.8}}, "structure": {"cell": {"a": 16.599, "b": 4.558, "c": 6.527, "beta": 101.74}, "sites": [["Sc", "2a", 0, 0, 0], ["Sc", "4i", 0.1985, 0, 0.6069], ["Sc", "4i", 0.3987, 0, 0.1999], ["Sc", "4i", 0.4004, 0, 0.6971], ["Zr", "2c", 0, 0, 0.5], ["Zr", "4i", 0.2036, 0, 0.0917]], "relaxed_in": "r²SCAN", "starting_structure": "a calculated one from the Alexandria database"}, "ground_state": {"method": "r²SCAN", "program": "our DFT code", "energy_above_hull_meV_per_atom": 74, "magnetic_order": "antiferromagnetic", "kind_of_order_is_decided_in_this_method": false}, "notes_on_the_results": {"notes": ["The remaining notes are on the crystal's structure and ground state.", "The magnetic order is undecided, since the lowest states are too close to rank with confidence. DFT often gives a metal weak moments that the real one lacks, so this one's may not be real."]}, "run_times": {"this_property": ["Our DFT code, r²SCAN single point with Bader charges (10 atoms, 405 k-points, spin-polarised): 7.1 min on 16 vCPUs (AMD EPYC)."]}}